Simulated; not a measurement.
{"formula": "V5Mo4Ru", "space_group": "P4/mmm", "property": "electric field gradients and quadrupole couplings", "method": {"name": "r²SCAN", "program": "dft", "known_error": "In our tests on 74 crystals, 83 quadrupole couplings of various elements lay typically 10% from the measured ones, and within 25% four times in five, though small ones can be far off."}, "notes": ["The gradients are for atoms at rest. Vzz is the tensor's principal value of largest size. A coupling is the size of eQVzz/h, for the isotope's tabulated quadrupole moment Q (Stone, IAEA, INDC(NDS)-0833, 2021). A site's number counts its element's sites in the structure's order."], "caution": "Some of these results are doubtful; see the notes after them.", "values": {"sites": {"V1": {"Vzz_1e21_V_per_m2": 0.34, "asymmetry": 0.0, "Vzz_axis": "along c", "isotope": "51V", "quadrupole_coupling_size_MHz": 0.433, "highest_NQR_line_MHz": 0.093}, "V2": {"Vzz_1e21_V_per_m2": 0.2, "asymmetry": 0.0, "Vzz_axis": "along c", "isotope": "51V", "quadrupole_coupling_size_MHz": 0.258, "highest_NQR_line_MHz": 0.055}, "V3": {"Vzz_1e21_V_per_m2": -0.22, "asymmetry": 0.0, "Vzz_axis": "along c", "isotope": "51V", "quadrupole_coupling_size_MHz": 0.279, "highest_NQR_line_MHz": 0.06}, "Mo1": {"Vzz_1e21_V_per_m2": -0.69, "asymmetry": 0.0, "isotope": "95Mo", "quadrupole_coupling_size_MHz": 0.368, "highest_NQR_line_MHz": 0.11}, "Mo2": {"Vzz_1e21_V_per_m2": 2.76, "asymmetry": 0.0, "isotope": "95Mo", "quadrupole_coupling_size_MHz": 1.47, "highest_NQR_line_MHz": 0.44}, "Ru": {"Vzz_1e21_V_per_m2": -5.43, "asymmetry": 0.0, "isotope": "101Ru", "quadrupole_coupling_size_MHz": 60.4, "highest_NQR_line_MHz": 18.1}}}, "structure": {"cell": {"a": 3.04, "c": 15.257}, "sites": [["V", "1a", 0, 0, 0], ["V", "2g", 0, 0, 0.2021], ["V", "2g", 0, 0, 0.4008], ["Mo", "2h", 0.5, 0.5, 0.1005], ["Mo", "2h", 0.5, 0.5, 0.3022], ["Ru", "1d", 0.5, 0.5, 0.5]], "relaxed_in": "r²SCAN", "starting_structure": "a calculated one from the Alexandria database"}, "ground_state": {"method": "r²SCAN", "program": "dft", "energy_above_hull_meV_per_atom": 22, "magnetic_order": "none"}, "notes_on_the_results": {"notes": ["At V1, a coarser mesh of k-points changes the gradient by 8%.", "At V2, a coarser mesh of k-points changes the gradient by 8%.", "By Löwdin's projections, V1's d orbitals hold 3.92 electrons, and dxy + dx²−y² − (dxz + dyz)/2 − dz² is 0.00, with z along the axis of Vzz; V2's d orbitals hold 3.92 electrons, and dxy + dx²−y² − (dxz + dyz)/2 − dz² is 0.00, with z along the axis of Vzz; V3's d orbitals hold 3.84 electrons, and dxy + dx²−y² − (dxz + dyz)/2 − dz² is 0.00, with z along the axis of Vzz. These counts move charge from anions to cations, so they compare only between sites with like neighbours, and to about 0.03 electron. A positive imbalance makes Vzz more positive, but uneven p orbitals, which aren't counted, often outweigh it.", "At Mo1, Mo2 and Ru, a coarser mesh of k-points may change the gradient by up to a quarter, or by 0.04 × 10²¹ V/m² where it is small."]}, "run_times": {"this_property": ["r²SCAN single point with electric field gradients (10 atoms, 2,888 k-points): 20 s on 16 vCPUs (AMD EPYC).", "r²SCAN single point with electric field gradients (10 atoms, 1,350 k-points): 56 s on 4 vCPUs (Intel Xeon).", "r²SCAN single point (10 atoms, 676 k-points): 36 s on 4 vCPUs (AMD EPYC).", "Together these used 11 vCPU-minutes."]}}